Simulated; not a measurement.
{"formula": "NpBr6Cl", "space_group": "C2/m", "property": "orbital make-up of the electronic states", "method": {"name": "r²SCAN+rVV10, with Löwdin's projections of the states", "program": "our DFT code", "known_error": "In our tests on 61 crystals, our DFT code and VASP agreed within 0.05 eV on a centre and 1 point on a share nine times in ten, but another choice of orbitals often changes a share by 10 to 60% of itself, and typically moves a centre by 0.1 eV, or by 0.3 for an early metal's d and 0.7 for a metal's p."}, "notes": ["Our DFT code projects the states on free atoms' orbitals, made orthogonal by Löwdin's method, and our own script averages over energy, so counts and shares are approximate.", "A shell's centre is the mean energy of the middle 80% of its filled states, over all its element's atoms, and its marks are the means around their 10% and 90% points. Its count includes its share of the bonds, so a formally empty shell has one too.", "Energies are from the valence-band top, and states are counted down to −12 eV, or −17 for Np 6d, Br 4p and Cl 3p. A shell may have gaps between its marks, so its centre is a mean and needn't be a level. Weight in a distant band can pull a mark far out, and the centre too.", "In reality the 5f states of Np are much changed by spin–orbit coupling and by correlation, which are left out, so their figures are only a rough guide.", "The shares of the highest filled and the lowest empty state are means over any states that are degenerate with them. Those within 0.3 eV can differ, since a flatter band nearby can outweigh that state.", "The rest of the states lies in shells that aren't named, such as most elements' outer s, or in no orbital, as between the atoms. Most metals' empty p shells aren't projected on, so their neighbours' counts and shares take in part of that weight.", "The d shell of Np is wide enough to take in part of the neighbours' states, so its weight in the filled states can be too high.", "These states are calculated without spin–orbit coupling, which would split Br 4p.", "The remaining notes are on the crystal's structure and ground state.", "A partly filled 5f shell has several states in r²SCAN, and a calculation can end in one that is up to 0.1 eV per atom above the lowest, with another gap and another ranking of the magnetic orders.", "The ground state's moments on neptunium are the spins alone, without the orbital moments that spin–orbit coupling brings. The real moments on neptunium, and their order, may be quite different, or they may vanish.", "r²SCAN puts the filled 5f levels of neptunium too high and the empty ones too low, so the real gap may be much wider than r²SCAN's, as it was by 1.5 to 2 eV in our tests of three dioxides.", "r²SCAN+rVV10 can choose the wrong magnetic order, or give one to a crystal that really has none."], "structure": {"cell": {"a": 12.427, "b": 10.212, "c": 5.328, "beta": 115.31}, "sites": [["Np", "2a", 0, 0, 0], ["Br", "4i", 0.469, 0, 0.677], ["Br", "8j", 0.1642, 0.182, 0.1614], ["Cl", "2c", 0, 0, 0.5]], "relaxed_in": "r²SCAN+rVV10", "starting_structure": "a calculated one from the Alexandria database"}, "values": {"filled_shells": {"Np 6d": {"electrons_per_atom": 2.4, "centre_eV": null, "lower_mark_eV": null, "upper_mark_eV": -1.5}, "Np 5f": {"electrons_per_atom": 3.9, "centre_eV": -1.16, "lower_mark_eV": -2.2, "upper_mark_eV": -0.4}, "Br 4p": {"electrons_per_atom": 5.1, "centre_eV": -1.74, "lower_mark_eV": -3.4, "upper_mark_eV": -0.4}, "Cl 3p": {"electrons_per_atom": 5.2, "centre_eV": -2.92, "lower_mark_eV": -4.2, "upper_mark_eV": -1.4}}, "shares_within_0.3_eV_of_the_valence_band_top_percent": {"Br 4p": 85, "Np 5f": 13, "Cl 3p": 2, "the rest": 1}, "shares_within_0.3_eV_of_the_conduction_band_bottom_percent": {"Np 5f": 71, "Br 4p": 27, "the rest": 1}, "shares_of_the_highest_filled_state_percent": {"Br 4p": 99}, "shares_of_the_lowest_empty_state_percent": {"Np 5f": 79, "Br 4p": 20, "the rest": 1}}, "ground_state": {"method": "r²SCAN+rVV10", "program": "our DFT code", "energy_above_hull_meV_per_atom": 102, "magnetic_order": "antiferromagnetic"}, "notes_on_the_results": {"notes": ["Part of Np 6d lies far down, among the s bands, which pull its lower mark down to −14.3 eV, and can pull its centre too, which comes out at −4.59 eV, so neither is given as a value."]}, "run_times": {"this_property": ["Our DFT code, r²SCAN+rVV10 single point with density of states, with its SCF unconverged (32 atoms, 54 k-points, 176-point k-mesh for the density of states, spin-polarised): 22 min on 16 vCPUs (Intel Xeon).", "Our DFT code, r²SCAN+rVV10 single point with density of states (32 atoms, 54 k-points, 176-point k-mesh for the density of states, spin-polarised): 25 min on 32 vCPUs (Intel Xeon).", "Together these used 19 vCPU-hours."]}}